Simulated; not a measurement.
{"formula": "SrNi", "space_group": "Cmcm", "property": "Bader charges", "method": {"name": "r²SCAN, with Bader's analysis of the density", "program": "our DFT code", "known_error": "In our tests on over 100 crystals, our DFT code's and VASP's mean charges of an element differed by 0.01 e in the median, and by about 0.3 e at most, in perchlorates, where our DFT code's match a calculation with all the electrons."}, "notes": ["A Bader charge is not an oxidation state: in a salt it's usually smaller, and in an alloy it also counts how the atoms share the space.", "Our own script averages the atoms' charges, and gives any maximum of the density on a bond between two like atoms of a non-metal or metalloid to those atoms.", "Electrons between the atoms, as in an electride, count as an atom's unless the density has a maximum there."], "structure": {"cell": {"a": 4.499, "b": 10.966, "c": 4.184}, "sites": [["Sr", "4c", 0, 0.1412, 0.25], ["Ni", "4c", 0, 0.4605, 0.25]], "relaxed_in": "r²SCAN", "starting_structure": "a calculated one, made by putting other elements into a structure from the Materials Project or the Crystallography Open Database and relaxing it with the learned potential PET-OMat"}, "values": {"mean_charges_e": {"Sr": 1.2, "Ni": -1.2}, "mean_basin_volumes_Å3": {"Sr": 22.8, "Ni": 28.8}}, "ground_state": {"method": "r²SCAN", "program": "our DFT code", "energy_above_hull_meV_per_atom": 80, "magnetic_order": "none"}, "notes_on_the_results": {"notes": ["The remaining notes are on the crystal's structure and ground state.", "Another structure of this formula, one from OQMD in space group P6_3/mmc, lies 77 meV per atom below the crystal."]}, "run_times": {"this_property": ["Our DFT code, r²SCAN single point with Bader charges (4 atoms, 2,048 k-points): 30 s on 4 vCPUs (AMD EPYC)."]}}